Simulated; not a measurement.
{"film": "amorphous In–Ga oxide (In:Ga = 1:1)", "defect": "none", "method": "Plane-wave PAW DFT in VASP 6.6.1, with the potentials In_d, Ga_d_GW, Zn, O and H, at 450 eV, in a periodic amorphous cell of about 72 metal atoms, made self-consistent at the one k-point (¼, ¼, ¼). Each run begins with a rough one in PBEsol, which in a charged cell gives a BRMIX warning, as it starts from neutral atoms. Every run is a single point at a structure that r²SCAN relaxed in our DFT code, in a cell that a learned potential had quenched. r²SCAN and LAK are meta-GGAs, and HSE06 is a screened hybrid. A shift is a core electron's binding energy, as XPS sees it, less its element's mean in the perfect cell. An initial-state shift has no hole, and is that of the depth of r²SCAN's 1s level, for the metals too. A shift with the hole comes from the cost in total energy of taking an electron from one atom's O 1s, In 3d, Ga 2p or Zn 2p shell and out of the cell, while the valence electrons relax, without spin, and the atoms and the other core electrons are held. That cost less the 1s level's depth is set against its mean over eight O, or two atoms of that metal, drawn at random from the perfect cell, and the difference is added to the initial-state shift. So a cell's drawn atoms of one element have the same mean shift in every method, and the methods' agreement on the metals is partly by construction. The crystals were relaxed in r²SCAN in VASP, and then run likewise. In, Ga and Zn count as bonded to O within 2.65, 2.35 and 2.5 Å, and to H within 2.45, 2.2 and 2.25, and H to O within 1.3.", "film's_making": "The film is modelled by 8 cubic, periodic and stoichiometric cells of 180 atoms, with no surface and no hydrogen of their own. A learned potential cooled each from a melt, at 10 K/ps from 1,900 to 700 K, at no pressure. r²SCAN relaxed the cells to zero pressure, though a cube keeps a shear stress of about 1 GPa, and aged them: it put a vacancy (neutral, and +2) or a proton at each O, or a hydride beside each metal atom, relaxed, undid that and relaxed again, and kept any form that was over 0.04 eV lower with no O–O or metal–metal bond. A wider search can still find lower ones. A sputtered or ALD film isn't made so, and its structure may differ.", "known_errors": "An initial-state shift can have the wrong sign beside a defect: in our first 450 or so defects, r²SCAN's hole added 0.4 to 1.0 eV at a hydroxyl, and took 0.3 to 1.0 eV from a metal with trapped electrons, 0.2 ± 0.1 from a hydride's metal and 0.1 ± 0.2 from an O beside a vacancy. Beside a charged defect that was alone, with no free carriers, the shifts would be roughly 0.2 eV higher for each positive charge and lower for each negative one, which can be 100% of them, and that isn't added. The few drawn atoms leave the zero of the shifts with a hole unsure by about 0.04 eV, or 8% of a shift of 0.5 eV. In five defects' cells, a cutoff of 600 eV or four k-points moved r²SCAN's shifts by at most 0.01 eV, or 2% of their mean size. Between gases, such shifts were within about 5% of those of PySCF with all electrons, though each metal had only two or three gases. No larger cell was tried, and no second code has repeated a film.", "lab_check": "Against hydroxyls' measured O 1s shifts in eight crystalline hydroxides and oxyhydroxides, r²SCAN's were 14% (0.16 eV) off on average, mostly too small, which passes our bar of 25%. LAK's and HSE06's were 12% off. In amorphous InGaZnO₄, ZnGa₂O₄ and ZnAl₂O₄, seven separations of O 1s from a metal's line, less the same in that metal's own oxide, were 92% (0.23 eV) off in r²SCAN, which misses that bar, though the sources themselves scatter by 0.1 to 0.3 eV. The shifts of metal–metal bonds in GaSe and InSe had the right sign and were 33% too small, but are too few for a test. No shift at a vacancy or a hydride was checked.", "series": "XPS shifts: perfect cells of amorphous In–Ga oxide (In:Ga = 1:1)", "cell": {"name": "cell 3", "atoms": "In36 Ga36 O108", "side_Å": 13.2, "film's_density_g/cm³": 6.02}, "atoms": [{"line": "In 3d of atom 1", "neighbours": "O at 2.08, 2.15, 2.16, 2.24, 2.25 and 2.31 Å; nearest metal In at 3.17 Å", "initial-state_shift_in_r²SCAN_eV": -0.15, "shift_with_the_hole_eV": {"r²SCAN": -0.13, "LAK": -0.13, "HSE06": -0.12}}, {"line": "In 3d of atom 30", "neighbours": "O at 2.09, 2.14, 2.22, 2.22, 2.26 and 2.27 Å; nearest metal In at 3.26 Å", "initial-state_shift_in_r²SCAN_eV": -0.19, "shift_with_the_hole_eV": {"r²SCAN": -0.21, "LAK": -0.21, "HSE06": -0.21}}, {"line": "Ga 2p of atom 48", "neighbours": "O at 1.82, 1.83, 1.84 and 1.92 Å; nearest metal In at 2.77 Å", "initial-state_shift_in_r²SCAN_eV": 0.11, "shift_with_the_hole_eV": {"r²SCAN": 0.11, "LAK": 0.1, "HSE06": 0.11}}, {"line": "Ga 2p of atom 63", "neighbours": "O at 1.88, 1.91, 1.91, 1.93 and 1.94 Å; nearest metal Ga at 2.92 Å", "initial-state_shift_in_r²SCAN_eV": -0.04, "shift_with_the_hole_eV": {"r²SCAN": -0.04, "LAK": -0.03, "HSE06": -0.04}}, {"line": "O 1s of atom 76", "neighbours_(and_how_many_O_each_metal_has)": "Ga at 1.83 Å (4 O), Ga at 1.87 Å (4 O), In at 2.09 Å (5 O)", "initial-state_shift_in_r²SCAN_eV": 0.2, "shift_with_the_hole_eV": {"r²SCAN": 0.42, "LAK": 0.42, "HSE06": 0.42}}, {"line": "O 1s of atom 82", "neighbours_(and_how_many_O_each_metal_has)": "Ga at 1.88 Å (5 O), Ga at 2.05 Å (5 O), In at 2.10 Å (5 O), In at 2.37 Å (6 O)", "initial-state_shift_in_r²SCAN_eV": 0.09, "shift_with_the_hole_eV": {"r²SCAN": 0.11, "LAK": 0.11, "HSE06": 0.11}}, {"line": "O 1s of atom 101", "neighbours_(and_how_many_O_each_metal_has)": "Ga at 1.89 Å (4 O), Ga at 2.09 Å (5 O), In at 2.16 Å (6 O), In at 2.21 Å (5 O)", "initial-state_shift_in_r²SCAN_eV": 0.47, "shift_with_the_hole_eV": {"r²SCAN": 0.41, "LAK": 0.41, "HSE06": 0.42}}, {"line": "O 1s of atom 113", "neighbours_(and_how_many_O_each_metal_has)": "Ga at 1.86 Å (5 O), In at 2.05 Å (5 O), In at 2.24 Å (6 O)", "initial-state_shift_in_r²SCAN_eV": -0.19, "shift_with_the_hole_eV": {"r²SCAN": -0.27, "LAK": -0.26, "HSE06": -0.26}}, {"line": "O 1s of atom 126", "neighbours_(and_how_many_O_each_metal_has)": "Ga at 1.87 Å (4 O), Ga at 1.89 Å (5 O), In at 2.02 Å (5 O)", "initial-state_shift_in_r²SCAN_eV": -0.08, "shift_with_the_hole_eV": {"r²SCAN": 0.07, "LAK": 0.06, "HSE06": 0.06}}, {"line": "O 1s of atom 150", "neighbours_(and_how_many_O_each_metal_has)": "Ga at 1.84 Å (4 O), Ga at 1.86 Å (4 O), In at 2.17 Å (5 O)", "initial-state_shift_in_r²SCAN_eV": 0.05, "shift_with_the_hole_eV": {"r²SCAN": 0.17, "LAK": 0.18, "HSE06": 0.17}}, {"line": "O 1s of atom 152", "neighbours_(and_how_many_O_each_metal_has)": "Ga at 1.88 Å (4 O), In at 2.21 Å (6 O), In at 2.22 Å (6 O), In at 2.36 Å (6 O)", "initial-state_shift_in_r²SCAN_eV": 0.6, "shift_with_the_hole_eV": {"r²SCAN": 0.46, "LAK": 0.47, "HSE06": 0.46}}, {"line": "O 1s of atom 162", "neighbours_(and_how_many_O_each_metal_has)": "In at 2.12 Å (5 O), In at 2.17 Å (6 O), In at 2.20 Å (6 O), In at 2.30 Å (6 O)", "initial-state_shift_in_r²SCAN_eV": 0.12, "shift_with_the_hole_eV": {"r²SCAN": -0.11, "LAK": -0.12, "HSE06": -0.11}}], "initial-state_shifts_of_all_its_atoms_in_r²SCAN_eV": {"In": {"atoms": 36, "standard_deviation": 0.26, "least": -0.35, "most": 0.9, "mean_by_neighbours,_where_three_or_more_have_them": {"the 15 with 5 O": 0.13, "the 21 with 6 O": -0.09}}, "Ga": {"atoms": 36, "standard_deviation": 0.17, "least": -0.39, "most": 0.25, "mean_by_neighbours,_where_three_or_more_have_them": {"the 23 with 4 O": 0.03, "the 11 with 5 O": -0.04}}, "O": {"atoms": 108, "standard_deviation": 0.31, "least": -0.81, "most": 0.81, "mean_by_neighbours,_where_three_or_more_have_them": {"the 5 with Ga3": -0.07, "the 28 with In2Ga": -0.23, "the 5 with In2Ga2": 0.15, "the 17 with In3Ga": 0.27, "the 8 with In4": -0.02, "the 38 with InGa2": 0.04, "the 4 with InGa3": 0.23}}}, "mean_binding_energy_of_O_1s_less_a_metal_line's,_less_the_same_in_its_crystalline_oxide_eV": {"In 3d, against In₂O₃": {"r²SCAN": 0.01, "LAK": 0.01, "HSE06": 0.01}, "Ga 2p, against β-Ga₂O₃": {"r²SCAN": -0.18, "LAK": -0.17, "HSE06": -0.16}}, "mean_seconds_for_one_hole_on_16_vCPUs,_with_the_last_two_starting_from_r²SCAN's_orbitals": {"the start in PBEsol": 395, "r²SCAN": 529, "LAK": 607, "HSE06": 3459}, "run_times": ["r²SCAN ground state, with core levels and field gradients, in VASP (180 atoms): 501 s on 16 vCPUs (Intel Xeon).", "single points with a core hole in r²SCAN, then LAK, then HSE06, in VASP, 12 runs (180 atoms): 2,874 to 6,537 s each on 16 vCPUs (AMD EPYC).", "LAK ground state, with core levels and field gradients, in VASP (180 atoms): 693 s on 16 vCPUs (Intel Xeon).", "HSE06 ground state, with core levels and field gradients, in VASP (180 atoms): 4,580 s on 16 vCPUs (AMD EPYC)."]}